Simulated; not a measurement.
{"formula": "Hf2VCr3", "space_group": "R-3m", "property": "electric field gradients and quadrupole couplings", "method": {"name": "r²SCAN", "program": "dft", "known_error": "In our tests on 74 crystals, none a known magnet or with a U, 83 quadrupole couplings lay typically 10% from the measured ones, but small ones can be far off, and in four salts with nearly degenerate d orbitals Fe's Mössbauer splittings were mostly 1.6 to 3 times too large."}, "notes": ["The gradients are for atoms at rest. Vzz is the tensor's principal value of largest size. A coupling is the size of eQVzz/h, for the isotope's tabulated quadrupole moment Q (Stone, IAEA, INDC(NDS)-0833, 2021).", "Spin–orbit coupling is left out, which can move the gradients at and beside Hf. In our tests it moved some heavy elements' by next to nothing, and Bi's in Bi₂Se₃ by over half.", "The remaining notes are on the crystal's structure and ground state.", "r²SCAN puts the magnetic metals Cr, Fe and Co too low in energy beside many of their compounds, so one that has been made can seem unstable, most of all where that element is among its competing phases.", "r²SCAN can give a metal moments that are too large, or that the real one lacks, and can choose the wrong order."], "caution": "Some of these results are doubtful; see the notes after them.", "structure": {"cell": {"a": 5.082, "c": 12.503}, "sites": [["Hf", "6c", 0, 0, 0.3754], ["V", "3a", 0, 0, 0], ["Cr", "9d", 0.5, 0, 0.5]], "relaxed_in": "r²SCAN", "starting_structure": "a calculated one from the Alexandria database"}, "values": {"sites": {"Hf": {"Vzz_1e21_V_per_m2": 4.21, "asymmetry": 0.37, "isotope": "177Hf", "quadrupole_coupling_size_MHz": 343, "highest_NQR_line_MHz": 72.4}, "V": {"Vzz_1e21_V_per_m2": 1.41, "asymmetry": 0.18, "Vzz_axis": "at right angles to c", "isotope": "51V", "quadrupole_coupling_size_MHz": 1.77, "highest_NQR_line_MHz": 0.379}, "Cr": {"Vzz_1e21_V_per_m2": 1.09, "asymmetry": 0.68, "isotope": "53Cr", "quadrupole_coupling_size_MHz": 3.97, "highest_NQR_line_MHz": 2.13}}}, "ground_state": {"method": "r²SCAN", "program": "dft", "energy_above_hull_meV_per_atom": 55, "magnetic_order": "ferrimagnetic"}, "notes_on_the_results": {"notes": ["By Löwdin's projections, V's d orbitals hold 3.93 electrons, and dxy + dx²−y² − (dxz + dyz)/2 − dz² is +0.06, with z along the axis of Vzz. These counts move charge from anions to cations, so they compare only between sites with like neighbours, and to about 0.03 electron. A positive imbalance makes Vzz more positive, but uneven p orbitals, which aren't counted, often outweigh it.", "At Hf and Cr, a coarser mesh of k-points may change the gradient by up to a quarter, or by 0.04 × 10²¹ V/m² where it is small.", "The gradients are those of the magnetic state, whose order, uneven filling of the orbitals or slight distortion can give a site a gradient or an asymmetry that the structure's symmetry forbids. Where it makes a site's atoms differ, the largest is given. Vzz runs from −0.71 to +1.09 at Cr. An NQR line leaves out the hyperfine field of that order, which would split it.", "The remaining notes are on the crystal's structure and ground state.", "In its magnetic order, a distortion strains the crystal by up to 2.4%, which is averaged out in the structure that is given."]}, "run_times": {"this_property": ["r²SCAN single point with electric field gradients, 2 runs (6 atoms, spin-polarised): 2.1 min (2,000 k-points) and 3.5 min (16×16×16 k-mesh) on 16 vCPUs (AMD EPYC).", "r²SCAN single point (6 atoms, 945 k-points, spin-polarised): 78 s on 16 vCPUs (AMD EPYC).", "Together these used 1.8 vCPU-hours."]}}